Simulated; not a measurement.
{"formula": "Mg3CrTa3N8", "space_group": "R-3m", "property": "relaxed structure and formation energy", "method": {"name": "r²SCAN", "program": "dft", "known_error": "On compounds other than oxides and halides in our tests, it missed measured formation enthalpies by 0.06 eV per atom and volumes by 1.6% on average. Its competing phases and elements may have used any of our builds. Put on one zero, their energies agreed within 0.13 meV per atom in nine of ten, but about one magnetic run in fifty ended in another state."}, "notes": ["A learned potential took the relaxation's first steps, and DFT finished it. No distortion of lower symmetry was looked for, except any that an order of spins or orbitals brings, so the crystal may be unstable against one.", "The values with spin–orbit coupling rest on a further run, with no atom moved and the spins started along c. All the others leave it out.", "The hull is built from a list of measured and predicted phases of these elements, in the same method. Most of those were relaxed by a learned potential and then loosely by DFT, which in a few left the potential's cell as it was.", "In our tests the cohesive energies of 22 transition metals missed by 0.4 eV per atom on average, and a compound carries its elements' errors in proportion.", "A label such as N1 counts that element's sites, in the structure's order.", "Our list of phases has no other structure of this formula, so none was compared.", "A non-collinear magnetic order, of which none was calculated, may be lower.", "Its gap is called direct or indirect in the zone of the magnetic cell, which is twice as large as the crystal's primitive cell and folds its bands.", "r²SCAN can choose the wrong magnetic order, or give one to a crystal that really has none."], "caution": "Some of these results are doubtful; see the notes after them.", "structure": {"cell": {"a": 6.093, "c": 15.155}, "sites": [["Mg", "9d", 0.5, 0, 0.5], ["Cr", "3a", 0, 0, 0], ["Ta", "9e", 0.5, 0, 0], ["N", "6c", 0, 0, 0.2538], ["N", "18h", 0.1659, 0.8341, 0.0735]], "relaxed_in": "r²SCAN", "before_relaxation": {"source": "a calculated one from the Alexandria database", "space_group": "R-3m", "cell": {"a": 6.111, "c": 15.3}, "sites": [["Mg", "9d", 0.5, 0, 0.5], ["Cr", "3a", 0, 0, 0], ["Ta", "9e", 0.5, 0, 0], ["N", "6c", 0, 0, 0.2534], ["N", "18h", 0.1647, 0.8353, 0.0739]]}}, "values": {"formation_energy_eV_per_atom": -1.165, "energy_above_hull_meV_per_atom": 83, "cohesive_energy_eV_per_atom": 5.88, "band_gap_eV": 0.33, "gap_is_direct": false, "least_direct_gap_eV": 0.48, "density_g_per_cm3": 7.97, "volume_Å3_per_atom": 10.83, "magnetic_order": "antiferromagnetic", "kind_of_order_is_decided_in_this_method": true, "net_moment_μB_per_formula_unit": 0.0, "formation_energy_with_spin_orbit_eV_per_atom": -1.163, "band_gap_with_spin_orbit_eV": 0.34, "dimensions_of_bonding": 3, "is_polar": false, "nearest_neighbours_Å": {"Cr–N": 2.08, "Ta–N": 2.09, "Mg–N": 2.2}, "neighbours": {"Mg": "6 N (2 at 2.20 and 4 at 2.25 Å) [MgN₆ octahedron, angles 85 to 95°]", "Cr": "6 N at 2.08 Å and 6 Ta at 3.05 Å [CrN₆ octahedron, angles 86 to 94°]", "Ta": "6 N (4 at 2.09 and 2 at 2.13 Å), 2 Cr at 3.05 Å and 4 Ta at 3.05 Å [TaN₆ octahedron, angles 86 to 94°]", "N1": "3 Ta at 2.13 Å and 3 Mg at 2.20 Å", "N2": "1 Cr at 2.08 Å, 2 Ta at 2.09 Å and 2 Mg at 2.25 Å"}, "shortest_distances_of_other_pairs_Å": {"Mg–Mg": 3.05, "Mg–Cr": 3.08, "Mg–Ta": 3.08}, "lowest_mixture_of_other_formulas": [{"formula": "Mg2TaN3", "space_group": "C2/m", "share_of_atoms": 0.6, "formation_energy_eV_per_atom": -1.323, "structure_is_by_analogy": true}, {"formula": "Ta3N5", "space_group": "Cmcm", "share_of_atoms": 0.267, "formation_energy_eV_per_atom": -1.274, "structure_is_from": "the Materials Project"}, {"formula": "CrN", "space_group": "Fm-3m", "share_of_atoms": 0.133, "formation_energy_eV_per_atom": -0.862, "structure_is_from": "the Materials Project"}], "energy_above_that_mixture_meV_per_atom": 83}, "notes_on_the_results": {"notes": ["Through its 6 N, Mg shares edges with 4 Mg, 2 Cr and 4 Ta, and corners with 6 Ta. Through its 6 N, Cr shares edges with 6 Mg and 6 Ta. Through its 6 N, Ta shares edges with 4 Mg, 2 Cr and 4 Ta, and corners with 6 Mg.", "The formation energy is relative to hcp Mg, antiferromagnetic bcc Cr, bcc Ta and N₂ molecules.", "Without a U, the gap in r²SCAN of a compound with moments on an open d shell can be several times too narrow."]}, "run_times": {"relaxation_and_ground_state": ["The learned potential PET-OMat, first guess at the structure, which DFT may not use (15 atoms): 8 s on 4 vCPUs (Intel Xeon).", "r²SCAN single point, 2 runs (15 atoms): 8 s (4×4×4 k-mesh, spin-polarised) and 9 s (7×7×7 k-mesh, light settings) on 4 vCPUs (AMD EPYC).", "r²SCAN single point, 8 runs (spin-polarised): from 5 s (15 atoms, 400 k-points, light settings) to 42 s (30 atoms, 256 k-points) on 16 vCPUs (AMD EPYC), summing to 2.3 min.", "r²SCAN relaxation, 2 runs (spin-polarised): 11 s (15 atoms, 6×6×6 k-mesh, 6 steps) and 62 s (30 atoms, 256 k-points, 5 steps) on 16 vCPUs (AMD EPYC).", "r²SCAN single point with band energies, 3 runs (30 atoms, spin-polarised): from 18 s (36 k-points, bands at 12 k-points) to 64 s (256 k-points, bands at 51 k-points) on 16 vCPUs (AMD EPYC), summing to 2.2 min.", "r²SCAN+SOC single point with band energies (30 atoms, 36 k-points, bands at 12 k-points): 36 s on 16 vCPUs (AMD EPYC).", "Together these used 1.7 vCPU-hours."]}}